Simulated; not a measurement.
{"formula": "V3SiC", "space_group": "Pnma", "property": "electric field gradients and quadrupole couplings", "method": {"name": "r²SCAN", "program": "dft", "known_error": "In our tests on 74 crystals, 83 quadrupole couplings of various elements lay typically 10% from the measured ones, and within 25% four times in five, though small ones can be far off."}, "notes": ["The gradients are for atoms at rest. Vzz is the tensor's principal value of largest size. A coupling is the size of eQVzz/h, for the isotope's tabulated quadrupole moment Q (Stone, IAEA, INDC(NDS)-0833, 2021). A site's number counts its element's sites in the structure's order."], "caution": "Some of these results are doubtful; see the notes after them.", "values": {"sites": {"V1": {"Vzz_1e21_V_per_m2": -1.39, "asymmetry": 0.24, "Vzz_axis": "at 43° to its shortest bond (to C)", "isotope": "51V", "quadrupole_coupling_size_MHz": 1.75, "highest_NQR_line_MHz": 0.373}, "V2": {"Vzz_1e21_V_per_m2": 3.32, "asymmetry": 0.64, "Vzz_axis": "at 78° to its shortest bond (to C)", "isotope": "51V", "quadrupole_coupling_size_MHz": 4.17, "highest_NQR_line_MHz": 0.855}, "V3": {"Vzz_1e21_V_per_m2": 4.76, "asymmetry": 0.59, "Vzz_axis": "at 84° to its shortest bond (to C)", "isotope": "51V", "quadrupole_coupling_size_MHz": 5.98, "highest_NQR_line_MHz": 1.24}, "Si": {"Vzz_1e21_V_per_m2": 2.06, "asymmetry": 0.9}, "C": {"Vzz_1e21_V_per_m2": -0.56, "asymmetry": 0.29}}}, "structure": {"cell": {"a": 6.778, "b": 3.014, "c": 11.146}, "sites": [["V", "4c", 0.0246, 0.25, 0.1057], ["V", "4c", 0.161, 0.25, 0.5042], ["V", "4c", 0.2982, 0.25, 0.7906], ["Si", "4c", 0.4171, 0.25, 0.1742], ["C", "4c", 0.1567, 0.25, 0.945]], "relaxed_in": "r²SCAN", "starting_structure": "a guess, made by putting other elements into another crystal's structure, and relaxing or resizing it with learned potentials"}, "ground_state": {"method": "r²SCAN", "program": "dft", "energy_above_hull_meV_per_atom": 0, "magnetic_order": "none"}, "notes_on_the_results": {"notes": ["By Löwdin's projections, V1's d orbitals hold 3.92 electrons, and dxy + dx²−y² − (dxz + dyz)/2 − dz² is −0.05, with z along the axis of Vzz; V2's d orbitals hold 4.00 electrons, and dxy + dx²−y² − (dxz + dyz)/2 − dz² is −0.03, with z along the axis of Vzz; V3's d orbitals hold 4.06 electrons, and dxy + dx²−y² − (dxz + dyz)/2 − dz² is +0.04, with z along the axis of Vzz. These counts move charge from anions to cations, so they compare only between sites with like neighbours, and to about 0.03 electron. A positive imbalance makes Vzz more positive, but uneven p orbitals, which aren't counted, often outweigh it.", "At Si and C, a coarser mesh of k-points may change the gradient by up to a quarter, or by 0.04 × 10²¹ V/m² where it is small.", "Where the asymmetry is near 1, Vzz's sign and axis say little."]}, "run_times": {"this_property": ["r²SCAN single point with electric field gradients, 2 runs (20 atoms): 14 s (384 k-points) and 21 s (840 k-points) on 16 vCPUs (AMD EPYC).", "r²SCAN single point (20 atoms, 384 k-points): 25 s on 16 vCPUs (AMD EPYC).", "Together these used 16 vCPU-minutes."]}}